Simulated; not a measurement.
{"formula": "Ba2Pt3SnO12", "space_group": "Cm", "property": "electric field gradients and quadrupole couplings", "method": {"name": "r²SCAN", "program": "dft", "known_error": "In our tests on 74 crystals, none a known magnet or with a U, 83 quadrupole couplings lay typically 10% from the measured ones, but small ones can be far off, and in four salts with nearly degenerate d orbitals Fe's Mössbauer splittings were mostly 1.6 to 3 times too large."}, "notes": ["The gradients are for atoms at rest. Vzz is the tensor's principal value of largest size. A coupling is the size of eQVzz/h, for the isotope's tabulated quadrupole moment Q (Stone, IAEA, INDC(NDS)-0833, 2021). A site's number counts its element's sites in the structure's order.", "Spin–orbit coupling is left out, which can move the gradients at and beside Pt and Sn. In our tests it moved some heavy elements' by next to nothing, and Bi's in Bi₂Se₃ by over half.", "The gradients are those of the magnetic state, whose order, uneven filling of the orbitals or slight distortion can give a site a gradient or an asymmetry that the structure's symmetry forbids. Where it makes a site's atoms differ, the largest is given. An NQR line leaves out the hyperfine field of that order, which would split it.", "The remaining notes are on the crystal's structure and ground state.", "Without a U, r²SCAN can turn an insulating oxide or halide with moments into a metal.", "The magnetic orders were compared without spin–orbit coupling, which is strong on Pt, and can change which is lowest.", "r²SCAN can give a metal moments that are too large, or that the real one lacks, and can choose the wrong order."], "caution": "Some of these results are doubtful; see the notes after them.", "values": {"sites": {"Ba1": {"Vzz_1e21_V_per_m2": 4.38, "asymmetry": 0.53, "isotope": "137Ba", "quadrupole_coupling_size_MHz": 25.0, "highest_NQR_line_MHz": 13.1}, "Ba2": {"Vzz_1e21_V_per_m2": -3.09, "asymmetry": 0.16, "isotope": "137Ba", "quadrupole_coupling_size_MHz": 17.6, "highest_NQR_line_MHz": 8.85}, "Pt1": {"Vzz_1e21_V_per_m2": null}, "Pt2": {"Vzz_1e21_V_per_m2": null}, "Sn": {"Vzz_1e21_V_per_m2": 6.58, "asymmetry": 0.12}, "O1": {"Vzz_1e21_V_per_m2": 11.5, "asymmetry": 0.52, "Vzz_axis": "along b", "isotope": "17O", "quadrupole_coupling_size_MHz": 7.11, "highest_NQR_line_MHz": 2.04}, "O2": {"Vzz_1e21_V_per_m2": 9.94, "asymmetry": 0.12, "Vzz_axis": "towards a neighbouring Pt", "isotope": "17O", "quadrupole_coupling_size_MHz": 6.15, "highest_NQR_line_MHz": 1.84}, "O3": {"Vzz_1e21_V_per_m2": 9.04, "asymmetry": 0.05, "Vzz_axis": "towards a neighbouring Pt", "isotope": "17O", "quadrupole_coupling_size_MHz": 5.59, "highest_NQR_line_MHz": 1.68}, "O4": {"Vzz_1e21_V_per_m2": 9.19, "asymmetry": 0.43, "Vzz_axis": "along b", "isotope": "17O", "quadrupole_coupling_size_MHz": 5.69, "highest_NQR_line_MHz": 1.65}, "O5": {"Vzz_1e21_V_per_m2": 11.1, "asymmetry": 0.35, "Vzz_axis": "at 24° to its shortest bond (to Pt)", "isotope": "17O", "quadrupole_coupling_size_MHz": 6.88, "highest_NQR_line_MHz": 2.02}, "O6": {"Vzz_1e21_V_per_m2": 9.83, "asymmetry": 0.31, "Vzz_axis": "towards a neighbouring Pt", "isotope": "17O", "quadrupole_coupling_size_MHz": 6.08, "highest_NQR_line_MHz": 1.79}, "O7": {"Vzz_1e21_V_per_m2": 10.3, "asymmetry": 0.31, "Vzz_axis": "towards a neighbouring Pt", "isotope": "17O", "quadrupole_coupling_size_MHz": 6.35, "highest_NQR_line_MHz": 1.87}, "O8": {"Vzz_1e21_V_per_m2": 9.7, "asymmetry": 0.22, "Vzz_axis": "at 23° to its shortest bond (to Pt)", "isotope": "17O", "quadrupole_coupling_size_MHz": 6.01, "highest_NQR_line_MHz": 1.79}}}, "structure": {"cell": {"a": 12.334, "b": 7.1, "c": 7.151, "beta": 124.59}, "sites": [["Ba", "2a", 0, 0, 0], ["Ba", "2a", 0.2401, 0, 0.7241], ["Pt", "2a", 0.5878, 0, 0.3699], ["Pt", "4b", 0.337, 0.2507, 0.3651], ["Sn", "2a", 0.5903, 0, 0.8674], ["O", "2a", 0.2633, 0, 0.3264], ["O", "2a", 0.5025, 0, 0.041], ["O", "2a", 0.6801, 0, 0.7004], ["O", "2a", 0.9104, 0, 0.4088], ["O", "4b", 0.2016, 0.2887, 0.4216], ["O", "4b", 0.2097, 0.2703, 0.0338], ["O", "4b", 0.4539, 0.2142, 0.6963], ["O", "4b", 0.4725, 0.2105, 0.3116]], "relaxed_in": "r²SCAN", "starting_structure": "a calculated one from the Alexandria database"}, "ground_state": {"method": "r²SCAN", "program": "dft", "energy_above_hull_meV_per_atom": 121, "magnetic_order": "ferromagnetic", "kind_of_order_is_decided_in_this_method": false}, "notes_on_the_results": {"notes": ["In 10²¹ V/m², Vzz comes out as −9.18 (asymmetry 0.75) at Pt1 and +10.1 (asymmetry 0.85) at Pt2. That isn't given as a value, since it's what is left of large parts that cancel, on which our codes have disagreed.", "By Löwdin's projections, O1's p orbital along the axis of Vzz holds 1.45 electrons, and the two across it 1.71 each on average; O5's p orbital along the axis of Vzz holds 1.45 electrons, and the two across it 1.70 each on average; O7's p orbital along the axis of Vzz holds 1.49 electrons, and the two across it 1.74 each on average. These counts move charge from anions to cations, so they compare only between sites with like neighbours, and to about 0.03 electron. In our tests such counts followed large changes of a gradient, but not always those of about 10%.", "At Ba1, Ba2 and Sn, a coarser mesh of k-points may change the gradient by up to a quarter, or by 0.04 × 10²¹ V/m² where it is small.", "Where the asymmetry is near 1, Vzz's sign and axis say little.", "The remaining notes are on the crystal's structure and ground state.", "The crystal's relaxation began in space group R-3m with 18 atoms in the primitive cell, and didn't keep that symmetry.", "The magnetic order is undecided, since the lowest states are too close to rank with confidence.", "Spin–orbit coupling takes the ground state's density of states at the Fermi level from 0.26 to 0.35 per eV per atom."]}, "run_times": {"this_property": ["r²SCAN single point with electric field gradients, 2 runs (36 atoms, spin-polarised): 2.4 min (108 k-points) and 3.5 min (192 k-points) on 16 vCPUs (AMD EPYC).", "r²SCAN single point (36 atoms, 256 k-points, spin-polarised): 6.7 min on 16 vCPUs (AMD EPYC).", "Together these used 3.3 vCPU-hours."]}}